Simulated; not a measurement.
{"formula": "ZnS", "space_group": "P6_3mc", "property": "surface energy and band edges", "of": {"face": "(1 0 -1 0)", "termination": "half a plane of Zn2S2, with ZnS at 1.10 Å beneath it as cut"}, "method": {"name": "r²SCAN on a slab, with HSE06 for the band edges that are marked so", "program": "dft", "known_error": "In our tests on ten faces, ionisation energies were on average 0.4 eV off in HSE06 and 0.8 in r²SCAN, and up to 1.1 and 1.7 too low (MgO), and seven faces' affinities 0.3 and 0.4 eV off on average, and up to 0.9 and 1.2; the surface energy is untested."}, "notes": ["The cut leaves half of one plane on each side, and a face that ends in a whole plane can have very different values.", "The cut breaks 12.6 Zn–S (2.33 Å) bonds per nm², for the two new faces together.", "The slab is bare and stoichiometric. A learned potential (PET-OMat) chose its cut and starting positions, from which r²SCAN relaxed it, with its middle held. A reconstruction may have been missed.", "The remaining notes are on the crystal's structure and ground state.", "The gap in r²SCAN is typically 20 to 30% too narrow, by our tests."], "caution": "Some of these results are doubtful; see the notes after them.", "structure": {"cell": {"a": 3.809, "c": 12.466}, "sites": [["Zn", "2a", 0, 0, 0], ["Zn", "2b", "1/3", "2/3", 0.2499], ["S", "2a", 0, 0, 0.1871], ["S", "2b", "1/3", "2/3", 0.4375]], "relaxed_in": "r²SCAN", "starting_structure": "a measured one from the Crystallography Open Database", "slab": {"atoms": 48, "thickness_A": 19.8, "surface_cell": {"a": 3.81, "b": 12.47, "gamma": 90.0}}}, "values": {"surface_energy_J_per_m2": 0.68, "ionisation_energy_eV": 6.42, "electron_affinity_eV": 3.68, "ionisation_energy_hse06_eV": 6.88, "electron_affinity_hse06_eV": 3.47, "gap_at_face_eV": 2.74, "tensile_surface_stress_averaged_over_directions_N_per_m": -0.1, "outer_atoms_move_out_from_slab_middle_A": {"Zn": -0.51, "S": 0.16}}, "measured": ["Measured on ZnS (phase not stated): electron affinity 3.9 eV (300 K).", "Measured on ZnS (zincblende, F-43m): electron affinity 3.9 eV.", "Measured on ZnS (phase not stated): ionisation energy 7.5 eV (photothreshold).", "Measured on ZnS (phase not stated): ionisation energy 7.5 eV."], "ground_state": {"method": "r²SCAN", "program": "dft", "energy_above_hull_meV_per_atom": 0, "magnetic_order": "none"}, "notes_on_the_results": {"notes": ["Relaxing forms new Zn–S bonds of 2.25 Å in place of severed ones.", "It moves Zn atoms by up to 1.5 Å, so the values are of a face that has rearranged, and may no longer end as it was cut.", "Another cut of this face gives 0.65 J/m²."]}, "run_times": {"this_property": ["The learned potential PET-OMat, first guess at the structure, which DFT may not use (8 atoms): 11 s on 4 vCPUs (AMD EPYC).", "The learned potential PET-OMat, screening and relaxations of candidate slabs, 3 runs (at most 128 atoms): from 53 s (1 face) to 7.0 min (14 faces) on 16 vCPUs (AMD EPYC), summing to 9.1 min.", "r²SCAN relaxation in a fixed cell, 10 runs (cell with vacuum): from 20 s (48 atoms, 6 k-points, 3 steps) to 97 s (112 atoms, 4 k-points, 6 steps) on 16 vCPUs (AMD EPYC), summing to 7.8 min.", "r²SCAN single point, 10 runs (cell with vacuum): from 17 s (72 atoms, 2 k-points) to 62 s (112 atoms, 4 k-points) on 16 vCPUs (AMD EPYC), summing to 5.7 min.", "r²SCAN single point, 8 runs: from 11 s (8 atoms, 96 k-points) to 61 s (32 atoms, 12 k-points, cell with vacuum) on 4 vCPUs (AMD EPYC), summing to 3.7 min.", "r²SCAN single point with band energies, 5 runs (cell with vacuum): from 69 s (48 atoms, 12 k-points, bands at 21 k-points) to 3.5 min (112 atoms, 4 k-points, bands at 12 k-points) on 16 vCPUs (AMD EPYC), summing to 11 min.", "r²SCAN single point with band energies (8 atoms, 72 k-points, bands at 1 k-point): 7 s on 4 vCPUs (AMD EPYC).", "HSE06 single point (8 atoms, 72 k-points): 18 s on 16 vCPUs (Intel Xeon).", "HSE06 single point, 3 runs (cell with vacuum): from 3.9 min to 4.8 min (both of those: 32 atoms, 4 k-points) on 16 vCPUs (AMD EPYC), summing to 14 min.", "HSE06 single point, 2 runs (72 atoms, 2 k-points, cell with vacuum): 24 to 28 min each on 32 vCPUs (AMD EPYC).", "Together these used 41 vCPU-hours.", "These runs were for 5 cuts of its faces together."]}}